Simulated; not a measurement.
{"conductor": "Mo (bcc)", "boundary": "Σ3 (112)[1-10] symmetric tilt boundary (the coherent twin)", "disorientation_deg": 60.0, "guest": "Ni", "series": ["The resistance that guests add to the Σ3 (112)[1-10] symmetric tilt boundary of Mo (bcc)", "The resistance that Ni adds to conductors' grain boundaries"], "method": "Landauer transmission at zero bias between two semi-infinite perfect crystals, from plane-wave PAW DFT in our DFT code, in r²SCAN, PBEsol and LAK (the meta-GGA of Lebeda, Aschebrock and Kümmel), all on one structure. The junction's potential comes from a slab of 39 atoms, with about 15 Å or more of each crystal, k-points that span 38 Å or more, a Gaussian smearing of 0.1 eV and no search for lower electronic states. Each crystal's potential comes from a bulk run of its own. The plane waves fade out smoothly around 480 eV in r²SCAN, 360 eV in PBEsol and 570 eV in LAK. The conductance per area, G, is averaged over the electrons' energies at 300 K, with the atoms at rest, and is summed over 2,498 inequivalent k-points in r²SCAN, which the program refined. With G₁ and G₂ the perfect crystals' ballistic conductances, the specific resistance is 1/G − (1/G₁ + 1/G₂)/2, a formula that takes the arriving electrons' directions to be randomised. 1 fΩ m² is 10⁻¹⁵ Ω m². Those sizes and methods are of the cell with 8.22 guests per nm². The clean boundary has the same cutoffs, in its own repeat.", "structure_found_by": "The clean boundary is flat, ordered and at 0 K. 3,682 trials on interatomic potentials, ranked by the learned potential PET-MAD, proposed its forms. r²SCAN relaxed the best in a periodic bicrystal, whose boundaries are about 13 Å apart, and this is the lowest that ended soundly, or the simplest that ties with it. It was then set between two perfect crystals at r²SCAN's lattice, which were held at the offset of that bicrystal's grains, and r²SCAN relaxed the 19 Å between them again, in a slab with about 7 Å or more of each. At 1.37 guests per nm², a learned potential proposed the guest's sites, r²SCAN relaxed 3 of them, and the lowest sound one was taken. Each denser cell starts from that site in a smaller repeat, with no new search, so it needn't be the lowest form at its coverage, and whether it would form wasn't calculated. Every cell was relaxed as a bicrystal with guests at one of its two boundaries, whose grains could part and slide, and then between perfect crystals as the clean one was. The guests are an ordered array, and not a random one. The dilute guest had no moment over 0.1 μB, so no cell has spin.", "tests": "On 15 ordered grain boundaries in 11 conductors, 25 Å of each crystal in the slab changed the resistance by at most 0.5%. Relaxing a region about 10 Å thicker around each of those boundaries changed its resistance by at most 2%. As a second code, SIESTA with TBtrans repeated 200 of our smaller ordered boundaries in PBEsol, on the same structures and by the same formula. Of those, 95 had a guest, and 183 were drawn at random. It gave no result on 2 more. Our DFT code's whole resistance differed from SIESTA's by a median 1.3%, and by at most 20%. In seven null tests, in which the guest was the host's own atom in a shaken supercell, the resistance came within 1.5% of the clean boundary's, and our margin for a real change is twice that. Without the refined run, what the guests add in the main method moved by a median 0.2% of the clean boundary's resistance, and by at most 3%, in 51 cells of 19 cases. A null test at copper's coherent twin was then 3.6% off, so without that run the margin is 7% at a boundary that reflects under a tenth.", "lab_check": "We found no usable measurement of what a known amount of an impurity adds to a boundary's resistance. On elemental metals' clean boundaries this method missed its lab check, as in earlier studies, since real polycrystals resisted up to several times as much.", "the_dilute_site": {"about": "In r²SCAN, PBEsol and RPBE, on r²SCAN's structures, scaled to each method's lattice, at a fixed length and at 0 K. A negative energy favours the boundary over the guest's lowest site in the bulk. In 20 tests, twice the area moved such an energy by about 0.04 eV on average (3 to 6% of the mean size), and by 0.2 eV at most. The lab check above isn't of these energies.", "sort": "in place of Mo", "distance_from_the_boundary's_plane_A": 1.43, "segregation_energy_eV": {"r²SCAN": -0.43, "PBEsol": -0.41, "RPBE": -0.39}}, "by_coverage": [{"guests_per_nm2": 1.37, "guests'_spacing_along_their_rows_and_between_those_A": [8.9, 8.2], "doubts": ["Some of these results are doubtful; see the notes after them."], "results": {"r²SCAN": {"specific_resistance_fOhm_m2": 0.709, "conductance_per_fOhm_m2": 0.6484, "perfect_crystal's_ballistic_conductance_per_fOhm_m2": 1.2, "percent_of_channels_reflected": 45.9, "program's_estimate_of_the_k_sum's_error_in_the_conductance_percent": 0.9}, "PBEsol": {"specific_resistance_fOhm_m2": 0.688, "conductance_per_fOhm_m2": 0.6695, "perfect_crystal's_ballistic_conductance_per_fOhm_m2": 1.24, "percent_of_channels_reflected": 46.0, "program's_estimate_of_the_k_sum's_error_in_the_conductance_percent": 0.9}, "LAK": {"specific_resistance_fOhm_m2": 0.738, "conductance_per_fOhm_m2": 0.6231, "perfect_crystal's_ballistic_conductance_per_fOhm_m2": 1.15, "percent_of_channels_reflected": 46.0, "program's_estimate_of_the_k_sum's_error_in_the_conductance_percent": 0.8}}, "clean_boundary's_specific_resistance_fOhm_m2": {"r²SCAN": 0.66, "PBEsol": 0.648, "LAK": 0.676}, "added_resistance_fOhm_m2": {"r²SCAN": 0.048, "PBEsol": 0.039, "LAK": 0.061}, "added_as_percent_of_the_clean": {"r²SCAN": 7, "PBEsol": 6, "LAK": 9}, "agreement": "All 3 methods with a value have it raise the resistance, by 6% to 9%.", "in_r²SCAN": {"guest's_neighbours_within_1.25_times_its_shortest_bonds_A": {"Mo": [2.65, 2.66, 2.67, 2.67, 2.71, 2.74, 2.82, 2.82, 2.99, 3.08, 3.08, 3.1, 3.1]}, "widening_over_the_clean_boundary_A": -0.05, "grains'_slide_from_the_start_A": 0.08, "largest_change_in_a_distance_under_3.5_A_from_the_start_A": 0.02, "guest's_Bader_charge_e": -0.51}, "notes_on_the_results": {"doubts": ["In r²SCAN and PBEsol and LAK this cell or the clean one lacks the second, refined self-consistent run, so their difference is less sure.", "In the transmission's longer slab r²SCAN leaves a force of 0.12 eV/Å on a relaxed atom."]}}, {"guests_per_nm2": 2.74, "guests'_spacing_along_their_rows_and_between_those_A": [5.2, 7.0], "doubts": ["Some of these results are doubtful; see the notes after them."], "results": {"r²SCAN": {"specific_resistance_fOhm_m2": 0.765, "conductance_per_fOhm_m2": 0.6255, "perfect_crystal's_ballistic_conductance_per_fOhm_m2": 1.2, "percent_of_channels_reflected": 47.8, "program's_estimate_of_the_k_sum's_error_in_the_conductance_percent": 0.8}, "PBEsol": {"specific_resistance_fOhm_m2": 0.746, "conductance_per_fOhm_m2": 0.6436, "perfect_crystal's_ballistic_conductance_per_fOhm_m2": 1.24, "percent_of_channels_reflected": 48.0, "program's_estimate_of_the_k_sum's_error_in_the_conductance_percent": 0.7}, "LAK": {"specific_resistance_fOhm_m2": 0.795, "conductance_per_fOhm_m2": 0.6014, "perfect_crystal's_ballistic_conductance_per_fOhm_m2": 1.15, "percent_of_channels_reflected": 47.8, "program's_estimate_of_the_k_sum's_error_in_the_conductance_percent": 0.7}}, "clean_boundary's_specific_resistance_fOhm_m2": {"r²SCAN": 0.66, "PBEsol": 0.648, "LAK": 0.676}, "added_resistance_fOhm_m2": {"r²SCAN": 0.104, "PBEsol": 0.098, "LAK": 0.119}, "added_as_percent_of_the_clean": {"r²SCAN": 16, "PBEsol": 15, "LAK": 18}, "agreement": "All 3 methods with a value have it raise the resistance, by 15% to 18%.", "in_r²SCAN": {"guest's_neighbours_within_1.25_times_its_shortest_bonds_A": {"Mo": [2.65, 2.65, 2.67, 2.68, 2.69, 2.72, 2.85, 2.87, 2.96, 3.04, 3.07, 3.1, 3.11]}, "widening_over_the_clean_boundary_A": -0.1, "grains'_slide_from_the_start_A": 0.16, "largest_change_in_a_distance_under_3.5_A_from_the_start_A": 0.13, "guest's_Bader_charge_e": -0.49}, "notes_on_the_results": {"doubts": ["In r²SCAN and PBEsol and LAK this cell or the clean one lacks the second, refined self-consistent run, so their difference is less sure.", "In the transmission's longer slab r²SCAN leaves a force of 0.11 eV/Å on a relaxed atom."]}}, {"guests_per_nm2": 8.22, "guests'_spacing_along_their_rows_and_between_those_A": [2.7, 4.5], "doubts": ["Some of these results are doubtful; see the notes after them."], "results": {"r²SCAN": {"specific_resistance_fOhm_m2": 0.809, "conductance_per_fOhm_m2": 0.609, "perfect_crystal's_ballistic_conductance_per_fOhm_m2": 1.2, "percent_of_channels_reflected": 49.3, "program's_estimate_of_the_k_sum's_error_in_the_conductance_percent": 0.6}, "PBEsol": {"specific_resistance_fOhm_m2": 0.786, "conductance_per_fOhm_m2": 0.6285, "perfect_crystal's_ballistic_conductance_per_fOhm_m2": 1.24, "percent_of_channels_reflected": 49.4, "program's_estimate_of_the_k_sum's_error_in_the_conductance_percent": 0.7}, "LAK": {"specific_resistance_fOhm_m2": 0.844, "conductance_per_fOhm_m2": 0.5844, "perfect_crystal's_ballistic_conductance_per_fOhm_m2": 1.15, "percent_of_channels_reflected": 49.3, "program's_estimate_of_the_k_sum's_error_in_the_conductance_percent": 0.6}}, "clean_boundary's_specific_resistance_fOhm_m2": {"r²SCAN": 0.66, "PBEsol": 0.648, "LAK": 0.676}, "added_resistance_fOhm_m2": {"r²SCAN": 0.149, "PBEsol": 0.137, "LAK": 0.168}, "added_as_percent_of_the_clean": {"r²SCAN": 23, "PBEsol": 21, "LAK": 25}, "agreement": "All 3 methods with a value have it raise the resistance, by 21% to 25%.", "in_r²SCAN": {"guest's_neighbours_within_1.25_times_its_shortest_bonds_A": {"Mo": [2.53, 2.6, 2.6, 2.77, 2.82, 2.83, 2.83, 2.91, 2.91], "Ni": [2.73, 2.73]}, "widening_over_the_clean_boundary_A": -0.3, "grains'_slide_from_the_start_A": 0.22, "largest_change_in_a_distance_under_3.5_A_from_the_start_A": 0.53, "guest's_Bader_charge_e": -0.39}, "notes_on_the_results": {"doubts": ["In r²SCAN and PBEsol and LAK this cell or the clean one lacks the second, refined self-consistent run, so their difference is less sure.", "In the transmission's longer slab r²SCAN leaves a force of 0.11 eV/Å on a relaxed atom."]}}], "the_boundary": {"about": "In r²SCAN, for the clean boundary in the periodic bicrystal. A bond joins atoms within 3.8 Å. An atom is disturbed if its neighbours lie, as a root mean square, over a tenth of the shortest bond from their places in either grain.", "lattice_constants_A": [3.151, 3.151, 3.151], "energy_J_m2": 0.627, "excess_volume_A3_per_A2": 0.07, "repeat's_area_A2": 12.2, "the_boundary's_plane_is": "a mirror", "disturbed_atoms_per_nm2": 24.7, "net_bonds_missing_per_nm2": 8.2, "shortest_distances_A": {"bicrystal": {"Mo–Mo": 2.69}, "bulk": {"Mo–Mo": 2.73}}}, "structure_at_8.22_guests_per_nm2": {"guest's_place_among_the_atoms_between_counted_from_0": 6, "repeat_in_the_plane_A": [[4.4559, 0.0, 0.0], [0.0, 2.7287, 0.0]], "lower_crystal": {"fills_the_heights_below_A": 3.259, "vectors_A": [[0.0, 2.7287, 0.0], [-4.4559, 0.0, 0.0], [2.2279, -0.9096, 1.2863]], "atoms_A": [["Mo", -0.005, 1.348, 6.475]]}, "atoms_between_A": [["Mo", -0.005, 0.449, 3.907], ["Mo", 2.223, 2.266, 5.188], ["Mo", -0.005, 1.345, 6.476], ["Mo", 2.223, 0.448, 7.749], ["Mo", -0.005, 2.269, 9.076], ["Mo", 2.223, 1.298, 10.247], ["Ni", -0.005, 0.852, 11.518], ["Mo", 2.223, 2.129, 12.701], ["Mo", -0.005, 0.236, 13.967], ["Mo", 2.223, 1.153, 15.264], ["Mo", -0.005, 2.041, 16.535], ["Mo", 2.223, 0.236, 17.832], ["Mo", -0.005, 1.135, 19.112], ["Mo", 2.223, 2.051, 20.402], ["Mo", -0.005, 0.239, 21.683]], "upper_crystal": {"fills_the_heights_above_A": 22.326, "vectors_A": [[0.0, -2.7287, 0.0], [4.4559, 0.0, 0.0], [-2.2279, 0.9096, 1.2863]], "atoms_A": [["Mo", -0.005, 1.139, 19.11]]}}, "run_times": ["r²SCAN relaxation between two leads, in our DFT code, 2 runs (25 atoms): 26 to 107 s each on 16 vCPUs (AMD EPYC, AMD EPYC 9755).", "r²SCAN relaxation of a bicrystal and its third vector, in our DFT code, 2 runs (120 atoms): 104 to 134 s each on 32 vCPUs (AMD EPYC, Intel Xeon).", "r²SCAN relaxation between two leads, in our DFT code, 2 runs (75 to 150 atoms): 99 to 247 s each on 32 vCPUs (AMD EPYC).", "r²SCAN transmission in our DFT code, 2 runs (117 to 234 atoms): 124 to 375 s each on one H100.", "PBEsol transmission in our DFT code (234 atoms): 301 s on one H100.", "LAK transmission in our DFT code (234 atoms): 27,192 s on 32 vCPUs (Intel Xeon).", "r²SCAN transmission in our DFT code, 2 runs (39 atoms): 488 to 1,694 s each on 16 vCPUs (Intel Xeon, Intel Xeon 6975P-C).", "PBEsol transmission in our DFT code, 2 runs (39 atoms): 212 to 1,272 s each on 16 vCPUs (AMD EPYC, AMD EPYC 9755).", "LAK transmission in our DFT code, 2 runs (39 atoms): 343 to 2,278 s each on 16 vCPUs (AMD EPYC, Intel Xeon 6975P-C).", "r²SCAN relaxation of a bicrystal and its third vector, in our DFT code, 4 runs (20 to 60 atoms): 14 to 137 s each on 16 vCPUs (AMD EPYC).", "PBEsol transmission in our DFT code (117 atoms): 1,480 s on 32 vCPUs (Intel Xeon).", "LAK transmission in our DFT code (117 atoms): 151 s on one H100."]}